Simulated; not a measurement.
{"formula": "GaAl7N8", "space_group": "Cm", "property": "a dopant's or impurity's charge states, levels and formation energy", "of": {"defect": "Ge on Ga's site"}, "series": ["Guests on Ga's site in GaAl7N8 (Cm)", "Ge on Ga's site in different crystals"], "results": {"r²SCAN": {"method": {"name": "r²SCAN supercell at one k-point, searched from several starting structures in PBEsol, corrected for its size, and set against HSE06's band edges, with the energies of the states that are stable or nearly so from a larger supercell of 128 atoms", "program": "VASP 6.6.1 for the supercells and the alignment of the band edges, and our DFT code for the host's permittivities, gap in HSE06 and competing phases, with our own scripts for the search, the relaxations and the size correction", "known_error": "As it's run here, 16 levels of single donors were 0.12 eV from measured ones on average, or 39% of their mean depth. It gave no value for 4 more, which may be the harder ones. The tests of the method as it's run here weren't blind: the calculation, and our rules for which values count, were refined after results on those cases had been seen, though nothing was fitted to them. With earlier builds and no larger supercell, a blind test missed our pass mark on 20 donors, whose depths were 0.15 eV from measured ones on average (75% of the mean depth). Formation energies were checked only for 8 interstitial 3d metals in Si, and were 0.43 eV (16%) from measured ones on average, and mostly too low.", "formation_energies": "They are VASP's, all lowered by 0.04 eV, which is our DFT code's difference from it on single points at a charge of +1, each with its own elements. That is because VASP's PAW files here are lighter."}, "values": {"host_band_gap_in_HSE06_eV": 5.23, "stable_charges": null, "transition_levels": [{"charges": "+1/0", "above_valence_band_eV": null, "below_conduction_band_eV": null}, {"charges": "0/-1", "above_valence_band_eV": null, "below_conduction_band_eV": null}], "formation_energy_with_fermi_level_at_valence_band_top_eV": {"+1": -1.98, "0": null, "-1": 7.52, "-2": 13.38}, "formation_energy_with_fermi_level_in_mid_gap_eV": 0.63, "growth_for_these_energies": {"favours_the_defect": "most", "chemical_potentials_from_elements_at_0_K_eV": {"Ge": 0.0, "Ga": -0.27}, "in_equilibrium_with": ["elemental Ge", "N₂ gas at 1000 K and 1 bar", "solid GaN from the Materials Project"]}, "unpaired_electrons": {"+1": 0, "0": 1, "-1": 0}}, "bader_charges": {"method": "Bader's partition of r²SCAN's density in our DFT code, on VASP's structures and spins, in units of e. They are usually much smaller than formal charges.", "by_the_cell's_charge": {"+1": {"guest": 2.07, "atom_that_it_replaces": 1.65, "nearest_neighbours": [{"element": "N", "count": 4, "mean_charge": -2.21, "in_the_perfect_crystal": -2.29}]}, "−1": {"guest": 0.99, "atom_that_it_replaces": 1.65, "nearest_neighbours": [{"element": "N", "count": 3, "mean_charge": -2.27, "in_the_perfect_crystal": -2.29}]}}}, "second_code": {"method": "Our DFT code repeated the stable states in r²SCAN as single points on VASP's structures and spins, with its own PAW files and its own energies of the elements. It then searched each for a lower electronic state, with the spin free and the atoms held. The structures, the band edges, any change in a larger supercell and any hydrogen-like estimate are taken from the first calculation, so those aren't checked. For a localised carrier only the closed shell at its structure was repeated, since its energy is taken from that.", "formation_energy_from_the_elements_in_mid_gap": {"VASP_eV": 0.94, "dft_eV": 0.9, "difference_as_percent": -4.2}, "search_by_charge": {"+1": "It found no state more than 0.05 eV lower.", "−1": "It found no state more than 0.05 eV lower."}}}, "HSE06": {"method": {"name": "HSE06 supercell at one k-point, with the atoms relaxed from where r²SCAN left them after a search in PBEsol, and corrected for its size, with r²SCAN's changes of energy in a larger supercell of 128 atoms", "program": "Our DFT code, after the semilocal runs in VASP 6.6.1, with our own scripts for the search, the relaxations and the size correction", "known_error": "As it's run here, 19 levels of single donors were 0.10 eV from measured ones on average, or 32% of their mean depth. It gave no value for 1 more, which may be the harder ones. The tests of the method as it's run here weren't blind: the calculation, and our rules for which values count, were refined after results on those cases had been seen, though nothing was fitted to them. With an earlier build of VASP, no larger supercell and the atoms held, a blind test missed our pass mark on 20 donors, whose depths were 0.13 eV from measured ones on average (59% of the mean depth)."}, "values": {"host_band_gap_eV": 5.23, "stable_charges": null, "transition_levels": [{"charges": "+1/-1", "above_valence_band_eV": null, "below_conduction_band_eV": null}]}}, "DD-RSH-CAM": {"method": {"name": "DD-RSH-CAM supercell at one k-point, with the atoms relaxed from where r²SCAN left them after a search in PBEsol, and corrected for its size, with r²SCAN's changes of energy in a larger supercell of 128 atoms", "program": "Our DFT code, after the semilocal runs in VASP 6.6.1, with our own scripts for the search, the relaxations and the size correction", "known_error": "As it's run here, 20 levels of single donors were 0.15 eV from measured ones on average, or 50% of their mean depth, and mostly too deep. The tests of the method as it's run here weren't blind: the calculation, and our rules for which values count, were refined after results on those cases had been seen, though nothing was fitted to them. With an earlier build of VASP, no larger supercell and the atoms held, a blind test missed our pass mark on 17 donors, whose depths were 0.19 eV from measured ones on average (79% of the mean depth)."}, "values": {"host_band_gap_eV": 5.99, "stable_charges": null, "transition_levels": [{"charges": "+1/-1", "above_valence_band_eV": null, "below_conduction_band_eV": null}]}}}, "agreement": "No functional gave this defect settled charges or levels, so there are none to compare.", "formation_energy_from_the_elements_in_mid_gap": {"about": "The guest comes from its element at 0 K, and any atom that it replaces returns to its own, so no compound limits their chemical potentials. The Fermi level is in the middle of HSE06's gap, and each method has its own lowest charge there. The elements have r²SCAN's structures and magnetic orders in each method, but for weak moments and moves worth under 0.05 eV, and any change that r²SCAN found in a larger supercell is added in each. Unless it's noted otherwise, the r²SCAN and rev-vdW-DF2 values are VASP's, shifted by our DFT code's difference from it on single points in r²SCAN. The HSE06 value comes from the same code and supercells as its levels, with no dispersion forces. The rev-vdW-DF2 value comes from single points in VASP on r²SCAN's structures and spins, at each charge within 0.5 eV of the lowest in r²SCAN. HSE06's and rev-vdW-DF2's formation energies haven't been checked against measurements.", "r²SCAN": {"program": "VASP, shifted towards our DFT code", "charge": 1, "energy_eV": 0.9}, "HSE06": {"program": "our DFT code", "charge": 1, "energy_eV": 0.87, "by_charge_with_fermi_level_at_valence_band_top_eV": {"+1": -1.74}}, "rev-vdW-DF2": {"program": "VASP, shifted towards our DFT code", "charge": 1, "energy_eV": 0.91}, "agreement": {"on_the_sign": "they agree", "spread_eV": 0.04, "spread_as_percent_of_the_mean_size": 4}}, "explaining_quantities": {"about": "These are for the first supercell, and the charges that came out stable, except those whose energy is only an estimate. Each functional relaxes from the last one's structure, and stops once it's predicted to gain under 8 meV more (16 in r²SCAN, after its first step), so distances may be a few hundredths of an Å off its own minimum, or still the last one's. One k-point can split bonds that should be equal, by as much as 6% for a soft centre in a narrow gap, and so a splitting of that size doesn't show a real distortion. A guest's move off its site may be false too. Orbitals are Kohn–Sham ones at the supercell's one k-point, which misses the band edges, and count from that functional's own valence-band top with no correction for the cell's charge, so they aren't transition levels. The nearest atoms needn't all be bonded.", "host_band_edges_on_r²SCAN's_structure_with_the_mean_potentials_aligned": {"r²SCAN": {"valence_band_top_eV": 0.0, "conduction_band_bottom_eV": 4.48}, "HSE06": {"valence_band_top_eV": -0.63, "conduction_band_bottom_eV": 4.59}}, "host_static_permittivity_in_r²SCAN_principal_values": [8.0, 8.0, 9.3], "r²SCAN": {"moments_and_shares": "within VASP's atomic spheres", "nearest_atoms_of_the_replaced_atom_Å": {"N": [1.94, 1.94, 1.94, 1.95]}, "by_charge": {"+1": {"is_settled": false, "no_atom_moved_in_this_functional": true, "nearest_atoms_Å": {"N": [1.88, 1.88, 1.88, 1.89]}, "guest_off_its_site_Å": 0.0, "largest_move_of_a_host_atom_Å": 0.07, "the_cell's_moment_μB": 0, "highest_filled_orbital": {"eV": -0.21, "percent_on_the_guest": 0}, "lowest_empty_orbital": {"eV": 5.12, "percent_on_the_guest": 13}}, "0": {"is_settled": false, "nearest_atoms_Å": {"N": [1.98, 2.01, 2.01, 2.06]}, "guest_off_its_site_Å": 0.14, "largest_move_of_a_host_atom_Å": 0.14, "percent_of_the_trapped_carrier_on_the_guest": 34}, "-1": {"is_settled": false, "nearest_atoms_Å": {"N": [2.01, 2.01, 2.01, 2.75]}, "guest_off_its_site_Å": 0.02, "largest_move_of_a_host_atom_Å": 0.82, "the_cell's_moment_μB": 0, "highest_filled_orbital": {"eV": 2.61, "percent_on_the_guest": 36}, "lowest_empty_orbital": {"eV": 5.33, "percent_on_the_guest": 15}}}}, "HSE06": {"moments_and_shares": "Hirshfeld's and Voronoi's, in our DFT code", "nearest_atoms_of_the_replaced_atom_Å": {"N": [1.93, 1.93, 1.94, 1.95]}, "by_charge": {"+1": {"is_settled": false, "no_atom_moved_in_this_functional": true, "nearest_atoms_Å": {"N": [1.87, 1.87, 1.87, 1.88]}, "guest_off_its_site_Å": 0.0, "largest_move_of_a_host_atom_Å": 0.07, "the_cell's_moment_μB": 0, "highest_filled_orbital": {"eV": -0.23, "percent_on_the_guest": 0}, "lowest_empty_orbital": {"eV": 5.94, "percent_on_the_guest": 7}}, "-1": {"is_settled": false, "nearest_atoms_Å": {"N": [1.99, 1.99, 2.0, 2.75]}, "guest_off_its_site_Å": 0.03, "largest_move_of_a_host_atom_Å": 0.83, "the_cell's_moment_μB": 0, "highest_filled_orbital": {"eV": 2.72, "percent_on_the_guest": 32}, "lowest_empty_orbital": {"eV": 6.03, "percent_on_the_guest": 14}}}}, "DD-RSH-CAM": {"moments_and_shares": "Hirshfeld's and Voronoi's, in our DFT code", "nearest_atoms_of_the_replaced_atom_Å": {"N": [1.93, 1.93, 1.94, 1.95]}, "by_charge": {"+1": {"is_settled": false, "nearest_atoms_Å": {"N": [1.86, 1.86, 1.87, 1.88]}, "guest_off_its_site_Å": 0.0, "largest_move_of_a_host_atom_Å": 0.07, "the_cell's_moment_μB": 0, "highest_filled_orbital": {"eV": -0.23, "percent_on_the_guest": 0}, "lowest_empty_orbital": {"eV": 6.83, "percent_on_the_guest": 5}}, "-1": {"is_settled": false, "nearest_atoms_Å": {"N": [1.98, 1.98, 1.99, 2.78]}, "guest_off_its_site_Å": 0.01, "largest_move_of_a_host_atom_Å": 0.84, "the_cell's_moment_μB": 0, "highest_filled_orbital": {"eV": 2.93, "percent_on_the_guest": 35}, "lowest_empty_orbital": {"eV": 6.92, "percent_on_the_guest": 11}}}}}, "structure": {"host": {"relaxed_in": "r²SCAN", "relaxed_by": "our DFT code", "cell": {"a": 10.019, "b": 6.231, "c": 7.364, "beta": 132.87}, "sites": [["Ga", "2a", 0, 0, 0], ["Al", "2a", 0.0854, 0, 0.6667], ["Al", "2a", 0.5012, 0, 0.0005], ["Al", "2a", 0.5827, 0, 0.666], ["Al", "4b", 0.2511, 0.2502, 0.5008], ["Al", "4b", 0.3348, 0.2494, 0.1681], ["N", "2a", 0.3109, 0, 0.0007], ["N", "2a", 0.3929, 0, 0.6667], ["N", "2a", 0.8052, 0, 1], ["N", "2a", 0.8928, 0, 0.6602], ["N", "4b", 0.0613, 0.2506, 0.5008], ["N", "4b", 0.1471, 0.2548, 0.1709]], "starting_structure": "an ordered model of a disordered alloy, made by putting other elements into a structure from the Materials Project or the Crystallography Open Database and relaxing it with the learned potential PET-OMat"}, "defect_in_r²SCAN": {"supercell_vectors_Å": [[-5.009, -6.231, -5.396], [5.009, -6.231, 5.396], [-5.01, -6.231, 5.398]], "the_16_nearest_atoms_from_the_guest_by_charge_Å": {"+1, not settled": [["N", 0.6, -1.54, 0.89], ["N", 0.61, 0.0, -1.78], ["N", 0.6, 1.54, 0.89], ["N", -1.89, 0.0, 0.0], ["Al", -2.5, 1.58, 0.92], ["Al", -2.5, -1.58, 0.92], ["Al", -2.51, 0.0, -1.82], ["Al", 2.53, -1.55, 0.91], ["Al", 2.53, 1.55, 0.91], ["N", 3.11, 0.0, 0.0], ["Al", 2.54, 0.0, -1.8], ["Al", 0.0, 1.57, -2.7], ["Al", 0.0, -1.57, -2.7], ["Al", 0.0, 3.13, -0.01], ["Al", 0.0, 1.55, 2.72], ["Al", 0.0, -1.55, 2.72]], "0, not settled": [["N", 0.64, 0.0, -1.88], ["N", 0.73, 1.69, 0.8], ["N", 0.73, -1.69, 0.8], ["N", -2.05, 0.0, -0.18], ["Al", 0.05, -1.56, 2.56], ["Al", 0.05, 1.56, 2.56], ["Al", -2.49, -1.57, 0.77], ["Al", -2.49, 1.57, 0.77], ["Al", 2.6, 1.58, 0.78], ["Al", 2.6, -1.58, 0.78], ["Al", 0.05, -3.15, -0.13], ["Al", 0.05, 3.15, -0.13], ["N", 3.16, 0.0, -0.11], ["Al", -2.51, 0.0, -1.97], ["Al", 2.56, 0.0, -1.9], ["Al", 0.04, -1.56, -2.8]], "-1, not settled": [["N", 0.76, 1.6, 0.95], ["N", 0.76, -1.6, 0.95], ["N", 0.78, -0.01, -1.86], ["N", -2.75, -0.01, 0.0], ["Al", 0.05, 3.07, 0.02], ["Al", 0.05, 1.53, -2.68], ["Al", 0.05, -3.09, 0.02], ["Al", 0.05, -1.54, -2.68], ["Al", 0.05, 1.55, 2.69], ["Al", 0.04, -1.56, 2.69], ["Al", -2.59, 1.56, 0.92], ["Al", -2.59, -0.01, -1.81], ["Al", -2.59, -1.57, 0.92], ["Al", 2.64, 1.54, 0.91], ["Al", 2.64, -1.55, 0.91], ["Al", 2.66, -0.01, -1.78]]}}}, "notes": {"on all the methods": ["Charges from +1 to −3 were calculated, in a supercell of 64 atoms whose images lie 9.6 Å apart. There, at one mean-value k-point, away from Γ, VASP relaxed 38 defect structures with PBEsol, and then, with r²SCAN, the best at each charge that the defect held. A relaxation stops, often at its first step in the second functional, once it is predicted to gain under 4 meV more in the first or 8 meV in the second (16 after its first step), and that gain is counted. One that runs out of steps may have up to 50 meV left. The size correction (after Kumagai and Oba) uses a static permittivity of 8.0 to 9.3 by axis. Of the structures in PBEsol, 8 began from random distortions, at charges of +1 and −1. Where PBEsol left other forms near the best there, the lowest few were relaxed in r²SCAN too. Last, seven in PBEsol began from the best structure of a nearby charge. That stage found no clearly lower state that is counted.", "Only the nearest neighbours are listed, so longer bonds may be left out.", "Every value leaves out spin–orbit coupling, which in r²SCAN hardly changes the host's gap.", "The host was relaxed with its symmetry kept. On a coarser k-mesh that both codes took, VASP's gap with the supercell's PAW files differs from our DFT code's in HSE06 by −0.008 eV (−0.2%), and in DD-RSH-CAM by −0.045 eV (−0.7%). The conduction-band bottom is set by our DFT code's gap, so depths below it from VASP's cells would change by as much against VASP's own.", "DD-RSH-CAM's share of exact exchange comes from the electronic permittivity in r²SCAN, and wasn't made self-consistent. Fitted to the screening in the random-phase approximation on r²SCAN's bands, its inverse range is 1.44 Å⁻¹.", "The search can still miss a lower structure. In 91 settled defects of a random sample, twelve further random starting structures at each charge that they held lowered the least energy at some Fermi level by over 0.1 eV in 11, in r²SCAN's first supercell. The median of those falls was 0.4 eV (17% of the gap), and the largest 1.9 eV. Counting unstable charges too, 27 of 424 states fell by over 0.1 eV. This record's values include no such further random structures.", "To scale any error here, 0.1 eV is 1.9% of this crystal's gap in HSE06. The tests and other runs of ours that the methods' notes cite mostly used earlier builds of the programs."], "on r²SCAN": ["Aligned by the mean electrostatic potential, HSE06's valence-band top lies 0.63 eV below r²SCAN's, and its conduction-band bottom 0.11 eV above r²SCAN's, whose gap is 4.48 eV with the supercell's settings. Unless it is said below, a deep level stays put while those edges move, so its depth changes by that edge's shift.", "With r²SCAN, VASP also relaxed the states that are stable or nearly so in a larger supercell, of 128 atoms whose images lie 11.8 Å apart, and corrected them likewise. That changed their energies by −0.01 eV at +1, 0.00 eV at 0 with the electron trapped and +0.17 eV at −1. The results include those changes, while the structures and the relaxation that follows a capture are the first cell's. Any other charge takes the change of the nearest one that was repeated without a trapped carrier. Counting from the valence-band top, the first cell alone gave (+1/0) at 4.56 eV; (0/−1) at 4.76 eV. Not all of that is settled.", "The charges' crossing (+1/−1) lies 4.75 eV above the valence-band top.", "At a charge of +1, it has 4 N at 1.88 Å, where Ga had 4 N at 1.94 Å. At a charge of −1, it has 3 N at 2.01 Å, where Ga had 4 N at 1.94 Å (of which 1 N is now 2.75 Å away), and one N atom has moved 0.8 Å away from the defect's site. At a charge of 0 the defect has the localised electron. 34% of its orbital is on one Ge, with 49% in all on three N nearby. The Ge's 4 bonds to N, of 1.88 Å, lengthen by between 0.11 and 0.17 Å.", "These energies put the crystal 2 meV per atom above its competing phases of other formulas, which is within the functional's error, so it is taken as level with them, which narrows the chemical potentials' range or fixes them.", "The following capture's numbers are only for information, and aren't settled, since the energy of one of its two charges isn't. At a charge of 0 the defect can capture a hole from the valence-band top, which frees 4.58 eV. The atoms then move, by 1.9 amu^½ Å in mass-weighted distance, and give 1.44 eV to phonons, so the emission peaks at 3.14 eV. Of that relaxation, 0.24 eV is the correction for the cell's size, mostly for the ions' polarisation beyond it. The motion and its forces are only those within the cell. By the forces that set off that motion, the phonons' mean energy is 73 meV, and so the Huang–Rhys factor is 20. That makes the band 0.76 eV wide at half its height in the cold, and 0.81 eV at 300 K. The two states' parabolas cross 1.7 eV up, which is the classical barrier to capture without light. Any error in HSE06's gap passes into these energies.", "At a charge of 0 the electron is loosely trapped. In our tests such ones came out up to 1.1 eV deeper than in HSE06, so that charge's energy and levels aren't settled.", "These numbers aren't settled, and are only for information. The charges that came out stable are +1, 0 and −1. With the Fermi level at the valence-band top, the formation energy came out at 2.60 eV at a charge of 0. A localised carrier's energy is from an orbital of the distorted cell without it, and moves with its band edge from r²SCAN to HSE06. Counted from the valence-band top, the runs put the level (+1/0) at 4.58 eV and the level (0/−1) at 4.92 eV.", "With the Fermi level at the valence-band top, the formation energy is 19.24 eV at a charge of −3. By these runs that charge is never stable, and in a larger cell the defect may not keep it.", "N₂ is taken as no richer than at 1000 K and 1 bar, and all else is at 0 K. With the Fermi level less than 1.98 eV above the valence-band top its energy is below zero, so it would form until it had pushed the Fermi level back.", "HSE06 often makes so wide a gap too narrow, by a few tenths of an eV or, in the widest, by over 2 eV, so levels may lie further from one edge or both than is given, and one just inside the true gap may be missed. The edges' error also passes into the formation energies of charged states, and of those with a shallow or localised carrier.", "The chemical potentials rest on energies at 0 K in r²SCAN, by our DFT code, of the elements, the host and any competing phases, each relaxed within its symmetry and searched for lower magnetic states in small cells. Those phases were picked from lists of known and predicted crystals by earlier calculations and learned potentials' estimates, so one may have been missed. Unmeasured cells that seem to be only the host with a little of the guest weren't counted."], "on HSE06": ["Our DFT code then relaxed the perfect cell and six of the defect's structures in HSE06, on the same lattice. The perfect cell's atoms moved by up to 0.01 Å, which gained 0.01 eV, and the defect's structures were given the same moves beforehand. The valence-band top and the gap of 5.23 eV are HSE06's by our DFT code for the crystal's own cell, whose atoms were relaxed likewise, but on a k-mesh and with its symmetry kept. That hardly changed the gap.", "At each structure's end our DFT code searched for a lower electronic state, with the net spin free. The atoms were held in that search, so it can miss a state that is lower only once they have moved. For the states that count it found none more than 0.03 eV lower.", "With r²SCAN, VASP also relaxed the states that are stable or nearly so in a larger supercell, of 128 atoms whose images lie 11.8 Å apart, and corrected them likewise. That changed their energies by −0.01 eV at +1, 0.00 eV at 0 and +0.17 eV at −1. HSE06 wasn't run in that cell, and its energies at those charges are given the same changes. Any other charge takes the change of the nearest one that was repeated without a trapped carrier. Where its own electron is spread and not trapped, that state takes the change of the one without it.", "As the Fermi level rises through the gap, the defect's charge seems to go from +1 to −1. (+1/−1) isn't settled: at a charge of 0, the study in r²SCAN, with self-interaction taken out, traps its electron, and the hybrid binds it less than that study does, and by under 0.6 eV if at all, starting from a structure from that study. Whatever that state's energy, the charges +1 and −1 cross 4.73 eV above the valence-band top and 0.50 eV below the conduction-band bottom, so the donor level is at least that deep. The charge of −1 may not be stable at all, since the state at a charge of 0 may lie lower.", "Counting from the valence-band top, the study from r²SCAN's energies, in the same gap, has (+1/0) at 4.58 eV; (0/−1) unsettled at 4.93 eV. That study's energy at a charge of 0 isn't plain r²SCAN's, whose self-interaction tends to spread a carrier. The trapped electron's energy is taken from its orbital, as calculated in the same structure without that carrier. Not all of that study's levels are settled.", "At a charge of +1, it has 4 N at 1.87 Å, where Ga had 4 N at 1.93 Å. At a charge of −1, it has 3 N at 1.99 Å, where Ga had 4 N at 1.93 Å (of which 1 N is now 2.75 Å away), and one N atom has moved 0.8 Å away from the defect's site.", "The defect's own relaxation in HSE06 gained 0.00 eV at +1, 0.02 eV at −1, 0.02 eV at −2 and 0.02 eV at −3. With self-interaction taken out, the study in r²SCAN traps an electron 0.65 eV from the conduction-band bottom, at a charge of 0. Methods can differ by half an eV or more on such a carrier, even on one structure.", "These further numbers aren't settled. A state at a charge of 0 isn't counted, since a carrier is bound less than in r²SCAN with its self-interaction taken out. If it is counted, then by HSE06's own states, at +1, 0, −1, −2 and −3, the metastable (+1/0) lies 0.04 eV below the conduction-band bottom.", "HSE06 often makes so wide a gap too narrow, by a few tenths of an eV or, in the widest, by over 2 eV, so levels may lie further from one edge or both than is given, and one just inside the true gap may be missed."], "on DD-RSH-CAM": ["Our DFT code then relaxed the perfect cell and six of the defect's structures in DD-RSH-CAM, on the same lattice. The perfect cell's atoms moved by up to 0.01 Å, which gained 0.00 eV, and the defect's structures were given the same moves beforehand. The valence-band top and the gap of 5.99 eV are DD-RSH-CAM's by our DFT code for the crystal's own cell, whose atoms were relaxed likewise, but on a k-mesh and with its symmetry kept. That hardly changed the gap. DD-RSH-CAM's share of exact exchange falls from 100% at short range to 23% at long range, which is the inverse of the crystal's electronic permittivity, and is half way between at 0.3 Å.", "At each structure's end our DFT code searched for a lower electronic state, with the net spin free. The atoms were held in that search, so it can miss a state that is lower only once they have moved. For the states that count it found none more than 0.03 eV lower.", "With r²SCAN, VASP also relaxed the states that are stable or nearly so in a larger supercell, of 128 atoms whose images lie 11.8 Å apart, and corrected them likewise. That changed their energies by −0.01 eV at +1, 0.00 eV at 0 and +0.17 eV at −1. DD-RSH-CAM wasn't run in that cell, and its energies at those charges are given the same changes. Any other charge takes the change of the nearest one that was repeated without a trapped carrier. Where its own electron is spread and not trapped, that state takes the change of the one without it.", "As the Fermi level rises through the gap, the defect's charge seems to go from +1 to −1. (+1/−1) isn't settled: at a charge of 0, the study in r²SCAN, with self-interaction taken out, traps its electron, and the hybrid binds it less than that study does, and by under 0.6 eV if at all, starting from a structure from that study. Whatever that state's energy, the charges +1 and −1 cross 5.39 eV above the valence-band top and 0.60 eV below the conduction-band bottom, so the donor level is at least that deep. The charge of −1 may not be stable at all, since the state at a charge of 0 may lie lower.", "Counting from the valence-band top, the study from r²SCAN's energies, in HSE06's gap of 5.2 eV, has (+1/0) at 4.58 eV; (0/−1) unsettled at 4.93 eV. That puts (+1/0) 0.65 eV below HSE06's conduction-band bottom. That study's energy at a charge of 0 isn't plain r²SCAN's, whose self-interaction tends to spread a carrier. The trapped electron's energy is taken from its orbital, as calculated in the same structure without that carrier. Not all of that study's levels are settled.", "At a charge of +1, it has 4 N at 1.87 Å, where Ga had 4 N at 1.94 Å. At a charge of −1, it has 3 N at 1.98 Å, where Ga had 4 N at 1.94 Å (of which 1 N is now 2.78 Å away), and one N atom has moved 0.8 Å away from the defect's site.", "The defect's own relaxation in DD-RSH-CAM gained 0.01 eV at +1, 0.03 eV at −1, 0.02 eV at −2 and 0.02 eV at −3. With self-interaction taken out, the study in r²SCAN traps an electron 0.65 eV from the conduction-band bottom, at a charge of 0. Methods can differ by half an eV or more on such a carrier, even on one structure.", "These further numbers aren't settled. A state at a charge of 0 isn't counted, since a carrier is bound less than in r²SCAN with its self-interaction taken out. If it is counted, then by DD-RSH-CAM's own states, at +1, 0, −1, −2 and −3, the metastable (+1/0) lies 0.15 eV below the conduction-band bottom."]}, "run_times": ["HSE06 single point, with a search for lower states, in our DFT code (64 atoms): 99 s on 8 vCPUs (AMD EPYC).", "HSE06 relaxation, with a search for lower states, in our DFT code, 7 runs (64 atoms): 53 to 791 s each on 8 vCPUs (AMD EPYC, Intel Xeon).", "HSE06 band edges of the host in our DFT code (16 atoms): 16 s on 16 vCPUs (AMD EPYC).", "HSE06 relaxation of the host's own cell in our DFT code (16 atoms): 155 s on 8 vCPUs (Intel Xeon).", "HSE06 band edges of the host in our DFT code (16 atoms): 84 s on 8 vCPUs (Intel Xeon).", "DD-RSH-CAM single point, with a search for lower states, in our DFT code (64 atoms): 124 s on 8 vCPUs (AMD EPYC).", "DD-RSH-CAM relaxation, with a search for lower states, in our DFT code, 7 runs (64 atoms): 70 to 936 s each on 8 vCPUs (AMD EPYC, Intel Xeon).", "DD-RSH-CAM band edges of the host in our DFT code (16 atoms): 28 s on 16 vCPUs (AMD EPYC).", "DD-RSH-CAM relaxation of the host's own cell in our DFT code (16 atoms): 94 s on 8 vCPUs (AMD EPYC).", "DD-RSH-CAM band edges of the host in our DFT code (16 atoms): 79 s on 8 vCPUs (AMD EPYC).", "HSE06 single point of a reference in our DFT code, 2 runs (2 to 4 atoms): 21 to 38 s each on 8 vCPUs (AMD EPYC).", "r²SCAN single point, with a search for lower states, in our DFT code, 4 runs (64 atoms): 20 to 53 s each on 8 vCPUs (AMD EPYC, Intel Xeon).", "r²SCAN single point of a reference in our DFT code, 2 runs (2 to 4 atoms): 3 to 4 s each on 8 vCPUs (AMD EPYC)."]}